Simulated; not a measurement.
{"formula": "Zr2PdZn6", "space_group": "P-3m1", "property": "optical response and colour of a metal", "method": {"name": "r²SCAN", "program": "dft", "known_error": "In our tests on 21 metals, its reflectance near 633 nm missed the measured one by 4 percentage points in the median, but by 19 to 28 in copper, TiN and AuAl₂, and in an earlier test by 38 in VN."}, "notes": ["The spectrum is that of independent particles, without local fields or spin–orbit coupling. The free electrons' damping isn't calculated, but taken as 0.1 eV. The transitions between bands are smeared by 0.1 eV, and their lifetimes, which would smooth peaks and dips, are left out.", "A reflectance is a flat surface's at normal incidence, and the colour is that of its mirror reflection in daylight. They and ε are means over polarisations. The film is free-standing and has that mean ε, and the sunlight is AM1.5G. The sphere is far smaller than the wavelength, and a value for a range is a mean over photon energy.", "The lowest plasmon is taken as the first energy at which ε₁ rises through zero with an ε₂ under 2, or under 5 if that zero is sharp. The strongest peak of energy loss can lie far higher. Over 8 eV ε₁ often grazes zero, so the plasmon can be many eV wide, and another zero could have counted. Its energy hasn't been tested against measurement."], "values": {"unscreened_plasma_energy_of_free_electrons_eV": 3.45, "least_unscreened_plasma_energy_over_polarisations_eV": 3.18, "polarisation_of_plasmon_and_onset": "along c", "lowest_plasmon_eV": 13.6, "interband_onset_eV": null, "reflectance_percent": {"450 nm": 51, "550 nm": 52, "633 nm": 57, "650 nm": 59}, "permittivity_at_633_nm": {"ε1": -4.8, "ε2": 16}, "interband_ε2": {"0.5 eV": 103, "0.75 eV": 79, "1 eV": 47, "1.25 eV": 30, "1.5 eV": 23, "2 eV": 16, "3 eV": 11, "5 eV": 10}, "plasmonic_quality_−ε1/ε2_at_633_nm": 0.29, "colour_CIELAB": {"L*": 78, "a*": 3, "b*": 2, "C*": 3}, "sunlight_absorbed_by_an_opaque_piece_percent": 38, "daylight_through_a_10_nm_film_percent": 28, "width_of_hyperbolic_range_eV": 0.0, "absorption_of_a_small_sphere_in_water_um2_per_um3": {"400 to 700 nm": 18, "700 to 1350 nm": 5.0}, "mean_interband_ε2_from_800_to_2500_nm": 53}, "structure": {"cell": {"a": 5.504, "c": 5.495}, "sites": [["Zr", "2d", "1/3", "2/3", 0.146], ["Pd", "1a", 0, 0, 0], ["Zn", "6i", 0.1798, 0.8202, 0.6704]], "relaxed_in": "r²SCAN", "starting_structure": "a calculated one from the Alexandria database"}, "ground_state": {"method": "r²SCAN", "program": "dft", "energy_above_hull_meV_per_atom": 66, "magnetic_order": "none"}, "notes_on_the_results": {"notes": ["The free electrons' plasma energy is 3.45 eV (3.2 across c and 4.0 along c). The plasmon is given for light polarised along c, where the crystal conducts best. That polarisation's ε₁ first rises through zero at 2.69 eV, but with an ε₂ of 11 that is too damped to count as a plasmon. The lowest zero that is sharp, or has little loss, is the plasmon at 13.60 eV.", "For light polarised along c, the ε₂ of the transitions between bands is already over 1 at 0.3 eV, the lowest energy that is looked at, so no onset is given. A clear window, in which it stays under 1 just above the plasmon, is looked for only where the plasmon lies under 5 eV.", "At 633 nm, depending on the polarisation, it reflects 55% across c and 61% along c, a contrast of 6 points.", "The absorption of a small sphere of it in water has no strong, clear peak between 0.5 and 5 eV, but rises to 51 μm² per μm³ by 5 eV. The sphere's plasmon needs ε₁ near −3.5 and a small ε₂.", "From 2.69 eV to 3.54 eV, ε₁ is negative for one polarisation and positive for another. But to count as hyperbolic it has to be larger in size than ε₂ in both, and no such range is 0.05 eV wide. Within that stretch it comes nearest at 3.16 eV, where ε is −2.1 + 9.5i across c and 2.7 + 12i along c."]}, "run_times": {"this_property": ["r²SCAN single point with independent-particle optics (9 atoms, 486 k-points, 119 bands, k·p interpolation between the k-points): 72 s on 4 vCPUs (AMD EPYC)."]}}